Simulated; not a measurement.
{"property": "hyperfine couplings of a paramagnetic defect, as ESR and ENDOR would see them", "host": "zircon, ZrSiO₄", "formula": "ZrSiO4", "defect": "F on a site of O next to a vacancy of Si", "symbol": "F_O–v_Si", "charge": 0, "spin_S": "1/2", "method": "Every coupling is calculated by DFT, and not measured, in the plane-wave PAW program VASP 6.6.1 (a patched build), with the tensors as in Szász, Hornos, Marsman and Gali (Phys. Rev. B 88, 075202). Each is under its method's name: the screened hybrid HSE06; DD-PBE0, an unscreened hybrid with a share of 1/ε∞ = 0.257 of exact exchange (with ε∞ from r²SCAN in our DFT code); the meta-GGA r²SCAN; or the GGA PBEsol. With less exact exchange a trapped carrier tends to spread further. The cell has 180 sites, on r²SCAN's lattice from our DFT code, with the Γ point alone, a cutoff of 400 eV and the PAW files F, O, Si_GW and Zr_sv_GW. The starting structure and the spin came from an earlier search over sites, shapes and spins, in r²SCAN and HSE06 in our DFT code. HSE06 relaxed it at that spin, aiming at forces under 0.05 eV/Å. Each method was then made self-consistent at that one structure and spin, from HSE06's orbitals. The contact term includes VASP's perturbative term for the core's polarisation at F and O, which VASP finds with a GGA's potential in every method. It leaves out the frozen core's polarisation at Si and Zr. The calculation is scalar-relativistic, with no spin–orbit coupling, and so has no g shift and no orbital term. It has no vibrations either. Nuclear spins, moments and abundances are from EasySpin's table, after Stone (IAEA INDC(NDS)-0658 and 0650).", "lab_check": "For nuclei other than transition-metal guests' own, the method passed its check against 73 measured couplings of 45 centres: HSE06's median error in a coupling's size was 7%, with 65 within 30%. DD-PBE0's was 7%, r²SCAN's 10% and PBEsol's 19%. HSE06's median error in 16 measured quadrupole couplings' sizes was 8%, and 58 of 71 centres had the point group of their source's model. Signs weren't checked, and many of the measured values were read from abstracts or from others' tables. Another 8 measured centres have no finished calculation.", "known_error": "In tests in HSE06 on a few centres, the largest coupling of the atom with the most spin changed by up to 7% in a cell twice as large (5 centres, in SiC, AlN, Si₃N₄ and HfO₂), by up to 3% with a higher cutoff and finer grids (9 centres), and by under 1% when relaxed further (10). In the first two of those tests, weaker couplings changed by up to 11% and 6%. All of those were at the Γ point. For five more centres in smaller cells of InGaZnO₄, In₂O₃ and ZnO, three of them at a mean-value point, the higher cutoff and finer grids changed none by over 4%. In narrower gaps the spin reaches further, and the errors are larger: for Se⁺ in Si, in PBEsol, 512 sites on a mesh changed the nearest Si's coupling by about 20%, and a weaker one by over a factor of two. Each PAW file was tested on a few small radicals or free ions, against all-electron X2C in PySCF in the same functional, with the coupling's operator by our own code. Each isotope below has VASP's error in a for the worst test with s-like spin, and for the worst with pure p or d spin, whose a comes from polarisation alone, where there was such a test. Those errors are percentages of the all-electron HSE06 value, and a positive one lies on the side away from zero. With p or d spin, much of r²SCAN's and PBEsol's difference from HSE06 in a is this error in the core's treatment, so b and the atoms' spins compare the functionals more fairly. The field gradients weren't tested in that way. Quadrupole couplings of B, Zn, Ga, Ge and In may be somewhat off. Searching 61 defects again, with three times the random moves, found a lower state at 7 of their 183 stable charges (4%).", "definitions": "Couplings are for H = S·A·I, with the state's whole spin S, and include the sign of the isotope's magnetic moment. The isotropic part a is the contact term. The axial part b is half of the dipolar principal value of largest size, so an axial tensor has a + 2b along its axis and a − b across it. At g = 2, 28.0 MHz splits a line by 1 mT. Vzz is the electric field gradient's principal value of largest size, and η is |Vxx − Vyy|/|Vzz|. In the methods other than HSE06, b and Vzz are from the principal values whose axes lie nearest to HSE06's. An atom's spin is the net spin, in electrons, of all the space that is nearer to it than to any other atom, so a vacancy's is shared among its neighbours. The parts by angular momentum are those within its PAW sphere, which misses much of a diffuse orbital and can take in some of a neighbour's. Places are in Å from the defect's middle. They and the axes are in the Cartesian frame of the primitive cell below. A small v is a vacancy.", "notes": ["A small a of Zr is rough, and wasn't used in finding the point group. The couplings were calculated with VASP's fine grid doubled. "], "structure_in_HSE06": {"in_words": "One F lies on a 3-fold site of O, with 2 Zr at 2.04 to 2.24 Å and 2 O at 2.38 to 2.60 Å. A 4-fold site of Si is empty, 1.76 Å from the F. Of the host's other atoms, these have drawn together: O–O from 2.44 to 1.31 Å.", "atoms_as_element_x_y_z_spin": ["F 0.66 0.00 0.58 0.00", "O -0.66 0.64 -1.63 0.50", "O -0.66 -0.66 -1.63 0.50", "O -1.93 -0.01 0.70 0.00", "Zr 2.66 0.00 0.95 0.00", "Zr -0.76 0.00 2.30 0.00", "O 1.44 -0.01 2.83 0.00", "O 2.63 -1.22 -1.00 0.00", "O 2.63 1.22 -1.00 0.00", "O -0.63 2.11 2.00 0.00", "O -0.63 -2.11 2.00 0.00", "O 2.65 2.10 1.33 0.00"]}, "spin_on_all_atoms_by_element": {"HSE06": {"F": 0.0, "O": 1.02, "Si": 0.0, "Zr": -0.02}, "DD-PBE0": {"F": 0.0, "O": 1.02, "Si": 0.0, "Zr": -0.02}, "r²SCAN": {"F": 0.0, "O": 1.02, "Si": 0.0, "Zr": -0.02}, "PBEsol": {"F": 0.0, "O": 1.02, "Si": 0.0, "Zr": -0.02}}, "isotopes": {"¹⁹F": {"I": "1/2", "γ/2π_MHz/T": 40.078, "natural_abundance_percent": 100.0, "tests_on_radicals": {"with s-like spin": {"all_electron_a_in_HSE06_MHz": 999, "VASP's_error_percent": {"HSE06": -1, "r²SCAN": 7, "PBEsol": 0}}, "with pure p spin": {"all_electron_a_in_HSE06_MHz": 153, "VASP's_error_percent": {"HSE06": 32, "r²SCAN": 205, "PBEsol": 59}}, "VASP's_error_in_b_in_HSE06_percent": 1}}, "¹⁷O": {"I": "5/2", "γ/2π_MHz/T": -5.774, "Q_barn": -0.0256, "natural_abundance_percent": 0.038, "tests_on_radicals": {"with s-like spin": {"all_electron_a_in_HSE06_MHz": -275, "VASP's_error_percent": {"HSE06": 3, "r²SCAN": 15, "PBEsol": 6}}, "with pure p spin": {"all_electron_a_in_HSE06_MHz": -58.8, "VASP's_error_percent": {"HSE06": 5, "r²SCAN": 69, "PBEsol": 19}}, "VASP's_error_in_b_in_HSE06_percent": 2}}, "⁹¹Zr": {"I": "5/2", "γ/2π_MHz/T": -3.975, "Q_barn": -0.176, "natural_abundance_percent": 11.22, "tests_on_radicals": {"with pure d spin": {"all_electron_a_in_HSE06_MHz": 241, "VASP's_error_percent": {"HSE06": 16, "r²SCAN": 58}}, "with s-like spin": {"all_electron_a_in_HSE06_MHz": -255, "VASP's_error_percent": {"HSE06": -12, "r²SCAN": -9, "PBEsol": -10}}, "VASP's_error_in_b_in_HSE06_percent": 0}}, "²⁹Si": {"I": "1/2", "γ/2π_MHz/T": -8.465, "natural_abundance_percent": 4.6832, "tests_on_radicals": {"with s-like spin": {"all_electron_a_in_HSE06_MHz": -416, "VASP's_error_percent": {"HSE06": 1, "r²SCAN": -5, "PBEsol": 2}}, "with pure p spin": {"all_electron_a_in_HSE06_MHz": -145, "VASP's_error_percent": {"HSE06": 3, "r²SCAN": -15, "PBEsol": 8}}, "VASP's_error_in_b_in_HSE06_percent": -1}}}, "about_the_shells": "No symmetry was imposed on the runs. The approximate point group has those of the crystal's operations that keep the nearby atoms within 0.07 Å (0.2 Å in a flexible network, if its bonds match), and the main spins and their couplings within 15%, in HSE06 or on a mesh if one was run. Spins and tensors are averaged over it, since the supercell and its k-point often have less symmetry than the defect. Where they split like nuclei by more than that, the group found is too low. A shell is the nuclei of one element that lie about as far from the defect's middle and whose principal values match within about 5% of the largest, by symmetry or by chance. Its values are their mean, and its place, neighbours and axis are those of one of them. Only the defect's own atoms, those with the most spin and the most strongly coupled are given, and none that lies nearly as close to the defect's image in the next cell. The values are for one frozen structure, whose spin can be gathered on fewer atoms than ESR finds. A real centre that hops or tunnels between like distortions shows their average, and one on another of the host's sites may differ.", "approximate_point_group": "Cs", "shells": [{"nucleus": "¹⁹F", "count": 1, "role": "the defect's own", "place_Å": "0.66 0.00 0.58", "from_the_nearest_atom_with_the_most_spin_Å": 2.65, "neighbours": "2 Zr at 2.04 to 2.24 Å", "spin_on_each_atom": {"HSE06": 0.0, "DD-PBE0": 0.0, "r²SCAN": 0.0, "PBEsol": 0.001}, "isotropic_a_MHz": {"HSE06": -7.36, "DD-PBE0": -7.42, "r²SCAN": -7.1, "PBEsol": -5.13}, "core's_part_of_a_in_HSE06_MHz": -0.46, "axial_b_MHz": {"HSE06": 2.16, "DD-PBE0": 2.17, "r²SCAN": 1.85, "PBEsol": 1.91}, "principal_values_in_HSE06_MHz": [-11.6, -7.45, -3.03]}, {"nucleus": "¹⁷O", "count": 2, "role": "the one with the most spin in HSE06", "place_Å": "-0.66 -0.66 -1.63", "neighbours": "1 O at 1.31 Å and 2 Zr at 2.17 to 2.84 Å", "spin_on_each_atom": {"HSE06": 0.5, "DD-PBE0": 0.5, "r²SCAN": 0.495, "PBEsol": 0.485}, "spin_in_its_sphere_in_HSE06": {"s": 0.008, "p": 0.412}, "isotropic_a_MHz": {"HSE06": -43.1, "DD-PBE0": -43.4, "r²SCAN": -65.4, "PBEsol": -17.6}, "core's_part_of_a_in_HSE06_MHz": 72.9, "axial_b_MHz": {"HSE06": -87.0, "DD-PBE0": -87.1, "r²SCAN": -86.0, "PBEsol": -81.3}, "principal_values_in_HSE06_MHz": [-217, 47.4, 40.4], "axis_of_b_in_HSE06": "1.00 0.00 -0.01", "quadrupole_coupling_eQVzz/h_MHz": {"HSE06": -13.7, "DD-PBE0": -13.7, "r²SCAN": -13.8, "PBEsol": -13.2}, "η_in_HSE06": 0.89}, {"nucleus": "⁹¹Zr", "count": 1, "place_Å": "-0.66 -0.01 -3.69", "from_the_nearest_atom_with_the_most_spin_Å": 2.16, "neighbours": "8 O at 2.14 to 2.20 Å", "spin_on_each_atom": {"HSE06": -0.018, "DD-PBE0": -0.017, "r²SCAN": -0.02, "PBEsol": -0.017}, "spin_in_its_sphere_in_HSE06": {"s": -0.003, "p": -0.001, "d": -0.014}, "isotropic_a_MHz": {"HSE06": 4.1, "DD-PBE0": 3.94, "r²SCAN": 4.53, "PBEsol": 5.3}, "axial_b_MHz": {"HSE06": -0.42, "DD-PBE0": -0.41, "r²SCAN": -0.51, "PBEsol": -0.54}, "principal_values_in_HSE06_MHz": [4.62, 4.42, 3.27], "axis_of_b_in_HSE06": "1.00 0.00 0.00", "quadrupole_coupling_eQVzz/h_MHz": {"HSE06": 1.41, "DD-PBE0": 1.33, "r²SCAN": 1.6, "PBEsol": 1.9}, "η_in_HSE06": 0.77}, {"nucleus": "²⁹Si", "count": 2, "place_Å": "-0.66 3.31 -5.04", "from_the_nearest_atom_with_the_most_spin_Å": 4.33, "neighbours": "4 O at 1.62 to 1.64 Å", "spin_on_each_atom": {"HSE06": 0.0, "DD-PBE0": 0.0, "r²SCAN": 0.0, "PBEsol": 0.0}, "isotropic_a_MHz": {"HSE06": 0.57, "DD-PBE0": 0.57, "r²SCAN": 0.71, "PBEsol": 0.7}, "axial_b_MHz": {"HSE06": -0.13, "DD-PBE0": -0.13, "r²SCAN": -0.12, "PBEsol": -0.13}, "principal_values_in_HSE06_MHz": [0.72, 0.68, 0.31], "axis_of_b_in_HSE06": "0.00 -0.60 0.80"}, {"nucleus": "²⁹Si", "count": 1, "place_Å": "2.63 0.00 -2.07", "from_the_nearest_atom_with_the_most_spin_Å": 3.38, "neighbours": "4 O at 1.62 to 1.63 Å", "spin_on_each_atom": {"HSE06": 0.0, "DD-PBE0": 0.0, "r²SCAN": 0.0, "PBEsol": 0.0}, "isotropic_a_MHz": {"HSE06": 0.19, "DD-PBE0": 0.19, "r²SCAN": 0.28, "PBEsol": 0.4}, "axial_b_MHz": {"HSE06": -0.38, "DD-PBE0": -0.38, "r²SCAN": -0.38, "PBEsol": -0.35}, "principal_values_in_HSE06_MHz": [0.63, -0.57, 0.52], "axis_of_b_in_HSE06": "0.99 0.00 -0.14"}, {"nucleus": "²⁹Si", "count": 1, "place_Å": "-3.95 0.00 -2.08", "from_the_nearest_atom_with_the_most_spin_Å": 3.38, "neighbours": "4 O at 1.62 to 1.64 Å", "spin_on_each_atom": {"HSE06": 0.0, "DD-PBE0": 0.0, "r²SCAN": 0.0, "PBEsol": 0.0}, "isotropic_a_MHz": {"HSE06": 0.18, "DD-PBE0": 0.18, "r²SCAN": 0.26, "PBEsol": 0.38}, "axial_b_MHz": {"HSE06": -0.38, "DD-PBE0": -0.38, "r²SCAN": -0.38, "PBEsol": -0.35}, "principal_values_in_HSE06_MHz": [0.62, -0.57, 0.51], "axis_of_b_in_HSE06": "0.99 0.00 0.14"}], "agreement_between_methods": {"about": "Each is against HSE06. The overlap is 1 − Σ|s − s′|/Σ(|s| + |s′|) over all atoms, and is 1 where their spins are the same. The counts and the mean are over the shells above that have a principal value of 5 MHz or more in HSE06, and the mean is of the changes' sizes, in the principal value whose axis lies nearest to that of HSE06's largest. DD-PBE0 has nearly HSE06's share of exact exchange in this host, so their agreement is little test.", "DD-PBE0": {"overlap_of_the_atoms'_spins": 1.0, "shells_with_the_same_sign_of_a": "2 of 2", "same_strongest_shell": true, "mean_change_in_the_largest_principal_value_percent": 0}, "r²SCAN": {"overlap_of_the_atoms'_spins": 0.99, "shells_with_the_same_sign_of_a": "2 of 2", "same_strongest_shell": true, "mean_change_in_the_largest_principal_value_percent": 5}, "PBEsol": {"overlap_of_the_atoms'_spins": 0.97, "shells_with_the_same_sign_of_a": "2 of 2", "same_strongest_shell": true, "mean_change_in_the_largest_principal_value_percent": 16}}, "host_crystal": {"space_group": "I4_1/amd", "primitive_cell_Å": ["3.3114 3.3114 2.9940", "-3.3114 -3.3114 2.9940", "3.3114 -3.3114 -2.9940"], "supercell_matrix": [[-3, -2, -2], [2, 0, -1], [0, -1, 2]], "nearest_image_Å": 13.8}, "run_times": ["a rough start in PBEsol or PBEsol+U, an HSE06 relaxation, and the couplings in HSE06 and then in the three other methods, in VASP (179 atoms): 20,175 s on 16 vCPUs (Intel Xeon)."]}